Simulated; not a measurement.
{"formula": "Ca5Si3F", "space_group": "I4/mcm", "property": "plasma frequency and Fermi velocity", "method": {"name": "r²SCAN", "program": "The DFT code and BoltzTraP2 26.3.1", "known_error": "In our tests on 28 metals, its plasma frequencies missed the measured ones by 13% in the median and were mostly too high, most of all in the magnets Fe and FeSn, at 1.7 and 2.6 times the measured."}, "notes": ["BoltzTraP2 interpolated the bands from 148 irreducible k-points. The sums over the Fermi surface are at 300 K, without spin–orbit coupling. The plasma frequency is Drude's, unscreened. All electrons are taken to have one mean free path λ, which isn't calculated. Correlations that make electrons heavier are left out.", "These are the figures of the magnetic order that is given, and can change much with that order."], "caution": "The crystal's structure or ground state is in some doubt; see the notes after the results.", "values": {"plasma_frequency_eV": 1.3, "rms_fermi_velocity_1e5_m_per_s": 2.18, "resistivity_times_mean_free_path_1e-16_ohm_m2": 70.6, "lowest_plasma_frequency_eV": 1.1, "highest_plasma_frequency_eV": 1.63, "resistivity_times_mean_free_path_along_best_axis_1e-16_ohm_m2": 44.1, "resistivity_times_mean_free_path_along_worst_axis_1e-16_ohm_m2": 101, "spin_polarisation_of_current_percent": -85}, "structure": {"cell": {"a": 7.638, "c": 14.628}, "sites": [["Ca", "4c", 0, 0, 0], ["Ca", "16l", 0.1664, 0.6664, 0.1501], ["Si", "4a", 0, 0, 0.25], ["Si", "8h", 0.3893, 0.8893, 0], ["F", "4b", 0, 0.5, 0.25]], "relaxed_in": "r²SCAN", "starting_structure": "a calculated one from the Alexandria database"}, "ground_state": {"method": "r²SCAN", "program": "dft", "energy_above_hull_meV_per_atom": 6, "magnetic_order": "ferromagnetic"}, "notes_on_the_results": {"notes": ["The plasma frequency is 1.10 eV in the ab plane and 1.63 along c, with a root mean square of 1.30.", "The resistivity times λ is 101 × 10⁻¹⁶ Ω m² in the ab plane and 44.1 along c, with a harmonic mean of 70.6.", "The mean plasma frequency is 0.36 eV for the majority spin and 1.25 eV for the minority spin, which add in squares. In these sums the two spins have 0.07 and 0.26 states per eV and atom, with root-mean-square velocities of 1.30 and 2.35 × 10⁵ m/s. With one relaxation time, the current's spin polarisation is 85%, in favour of the minority spin.", "The remaining notes are on the crystal's structure and ground state.", "DFT often gives a metal weak moments that the real one lacks, so this one's may not be real."]}, "run_times": {"this_property": ["r²SCAN single point with band energies, 5 runs (18 atoms, 200 k-points, spin-polarised): from 19 s (bands at 27 k-points) to 75 s (bands at 320 k-points) on 16 vCPUs (AMD EPYC), summing to 4.2 min.", "BoltzTraP2, band interpolation and Boltzmann transport, 3 runs (18 atoms, 9 bands): from 2 s (27 irreducible k-points) to 3 s (148 irreducible k-points) on 4 vCPUs (AMD EPYC), summing to 8 s.", "Together these used 68 vCPU-minutes."]}}